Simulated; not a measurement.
{"formula": "BaCu5AuP2", "space_group": "P4/mmm", "property": "band gap", "method": {"name": "HSE06, without phonons or spin–orbit coupling, but for the values that name the coupling", "program": "dft", "known_error": "In our tests HSE06 closed several narrow gaps, of up to 0.3 eV, and an optical one of 0.75 eV. A zero can also be false where the real crystal has a lower symmetry."}, "structure": {"cell": {"a": 4.133, "c": 8.869}, "sites": [["Ba", "1a", 0, 0, 0], ["Cu", "1d", 0.5, 0.5, 0.5], ["Cu", "4i", 0, 0.5, 0.3174], ["Au", "1b", 0, 0, 0.5], ["P", "2h", 0.5, 0.5, 0.2085]], "relaxed_in": "r²SCAN", "starting_structure": "a calculated one, made by putting other elements into a structure from the Materials Project or the Crystallography Open Database and relaxing it with the learned potential PET-OMat"}, "values": {"band_gap_eV": 0.0, "band_gap_with_spin_orbit_eV": 0.0}, "ground_state": {"method": "r²SCAN", "program": "dft", "energy_above_hull_meV_per_atom": 0, "band_gap_eV": 0.0, "band_gap_with_spin_orbit_eV": 0.0, "magnetic_order": "none"}, "notes_on_the_results": {"notes": ["When HSE06 is made self-consistent with spin–orbit coupling, there is still no gap."]}, "run_times": {"this_property": ["HSE06 single point with band energies (9 atoms, 147 k-points, bands at 7 k-points): 29 s on 16 vCPUs (AMD EPYC).", "r²SCAN+SOC single point with band energies (9 atoms, 192 k-points, with a search for the band edges over many further k-points): 24 s on 16 vCPUs (AMD EPYC).", "HSE06+SOC single point with band energies (9 atoms, 147 k-points, bands at 4 k-points): 98 s on 32 vCPUs (AMD EPYC).", "Together these used 66 vCPU-minutes."]}}